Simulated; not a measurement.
{"formula": "Sm", "space_group": "R-3m", "property": "sound speeds, the Debye temperature, and rough estimates of the thermal conductivity", "method": {"name": "Christoffel's equation for sound, starting from the crystal as relaxed in OFR2", "program": "VASP 6.6.1", "run_in": "OFR2", "by_quantity": ["Debye temperature, longitudinal speed of sound, transverse speed of sound: OFR2, from the elastic constants"], "in_general": "The elastic constants, from strained cells in the ground state's own method, give the speeds and the Debye temperature. Cahill's model gives the conductivity of a glass, and Slack's formula a rough one for the crystal, with no scattering calculated and the anharmonicity guessed from Poisson's ratio. In our test on 51 measured crystals, with r²SCAN's elastic constants, Slack's was typically off by a factor of 2.6, either way. The ground state's own program gives the stresses. Our own scripts fit the elastic constants to them, and apply the published formulas.", "caveats": ["Our PAW files hold the 4f electrons of Sm in the core, as those of a trivalent ion, so its 4f moments and levels are left out unless a method treats that shell by name."]}, "structure": {"cell": {"a": 3.625, "c": 26.069}, "sites": [["Sm", "3a", 0, 0, 0], ["Sm", "6c", 0, 0, 0.2224]], "relaxed_in": "OFR2", "starting_structure": "a measured one from the Crystallography Open Database"}, "values": {"longitudinal_sound_speed_of_a_polycrystal_in_km/s": 2.99, "shear_sound_speed_of_a_polycrystal_in_km/s": 1.75, "Debye_mean_of_the_sound_speeds_in_km/s": 1.93, "highest_sound_speed_in_any_direction_in_km/s": 3.18, "lowest_sound_speed_in_any_direction_in_km/s": 1.56, "acoustic_impedance_of_a_polycrystal_in_MRayl": 22.7, "Debye_temperature_from_the_elastic_constants_in_K": 179, "least_lattice_thermal_conductivity_at_300_K_by_Cahill's_model_in_W/(m_K)": 0.34, "lattice_thermal_conductivity_at_300_K_by_Slack's_formula_in_W/(m_K)": null}, "notes_on_the_results": {"notes": ["Sound, from the elastic constants by VASP's OFR2: in a polycrystal 2.99 km/s lengthwise and 1.75 in shear, from a bulk modulus of 37.1 GPa, a shear modulus of 23.1 GPa and a density of 7.57 g/cm³. Its acoustic impedance is 22.7 MRayl.", "The three waves' speeds in km/s are 3.05, 1.85 and 1.56 along a; 3.18, 1.64 and 1.64 along c. Over all directions they range from 1.56 to 3.18.", "Debye temperature: 179 K, from a mean speed of 1.93 km/s, which is over the single crystal's directions and weights the slowest waves most.", "Cahill's model gives 0.34 W/(m K) at 300 K for the conductivity that its lattice would have as a glass, which is roughly the least that it could have.", "In OFR2 it is a metal, whose electrons carry and scatter heat, so Slack's estimate is left out."]}, "run_times": {"this_calculation": ["The learned potential PET-OMat, finite-difference Hessian to precondition DFT's relaxation, 4 runs (3 atoms): 8 s each on 4 vCPUs (AMD EPYC), summing to 32 s.", "VASP, OFR2 relaxation in a fixed cell for the elastic constants, 4 runs (3 atoms, 20×20×20 k-mesh): from 17 min (2 steps) to 29 min (3 steps) on 32 vCPUs (AMD EPYC), summing to 93 min.", "Together these used 50 vCPU-hours."]}}